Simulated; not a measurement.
{"formula": "Co3RhPd", "space_group": "Cmcm", "property": "electric field gradients and quadrupole couplings", "method": {"name": "r²SCAN", "program": "our DFT code", "known_error": "In our tests on 74 crystals, none a known magnet or with a U, 83 quadrupole couplings lay typically 10% from the measured ones, but small ones can be far off, and in four salts with nearly degenerate d orbitals Fe's Mössbauer splittings were mostly 1.6 to 3 times too large."}, "notes": ["The gradients are for atoms at rest. Vzz is the tensor's principal value of largest size. A coupling is the size of eQVzz/h, for the isotope's tabulated quadrupole moment Q (Stone, IAEA, INDC(NDS)-0833, 2021). A site's number counts its element's sites in the structure's order.", "The gradient at Pd is what is left of large parts that cancel. In our repeats of gradients over 0.3 × 10²¹ V/m² that passed our other checks, our DFT code's and VASP's sizes differed by over a quarter at 3 of 36 sites of Pd and 12 of 55 of Pt.", "The gradients are those of the magnetic state, whose order, uneven filling of the orbitals or slight distortion can give a site a gradient or an asymmetry that the structure's symmetry forbids. Where it makes a site's atoms differ, the largest is given. An NQR line leaves out the hyperfine field of that order, which would split it.", "The remaining notes are on the crystal's structure and ground state.", "r²SCAN puts the magnetic metals Cr, Fe and Co too low in energy beside many of their compounds, so one that has been made can seem unstable, most of all where that element is among its competing phases.", "r²SCAN can give a metal moments that are too large, or that the real one lacks, and can choose the wrong order."], "caution": "Some of these results are doubtful; see the notes after them.", "values": {"sites": {"Co1": {"Vzz_1e21_V_per_m2": 1.39, "asymmetry": 0.72, "Vzz_axis": "along b", "isotope": "59Co", "quadrupole_coupling_size_MHz": 14.1, "highest_NQR_line_MHz": 2.86}, "Co2": {"Vzz_1e21_V_per_m2": 2.18, "asymmetry": 0.58, "Vzz_axis": "at 65° to its shortest bond (to Co)", "isotope": "59Co", "quadrupole_coupling_size_MHz": 22.1, "highest_NQR_line_MHz": 4.57}, "Rh": {"Vzz_1e21_V_per_m2": 1.97, "asymmetry": 0.73}, "Pd": {"Vzz_1e21_V_per_m2": -2.76, "asymmetry": 0.46, "isotope": "105Pd", "quadrupole_coupling_size_MHz": 44.1, "highest_NQR_line_MHz": 12.7}}}, "structure": {"cell": {"a": 3.9, "b": 12.439, "c": 5.156}, "sites": [["Co", "4c", 0, 0.3815, 0.25], ["Co", "8f", 0, 0.202, 0.5115], ["Rh", "4c", 0, 0.6159, 0.25], ["Pd", "4a", 0, 0, 0]], "relaxed_in": "r²SCAN", "starting_structure": "a calculated one from the Alexandria database"}, "ground_state": {"method": "r²SCAN", "program": "our DFT code", "energy_above_hull_meV_per_atom": 77, "magnetic_order": "ferromagnetic"}, "notes_on_the_results": {"notes": ["By Löwdin's projections, Co1's d orbitals hold 7.69 electrons, and dxy + dx²−y² − (dxz + dyz)/2 − dz² is +0.01, with z along the axis of Vzz; Co2's d orbitals hold 7.69 electrons, and dxy + dx²−y² − (dxz + dyz)/2 − dz² is +0.02, with z along the axis of Vzz. These counts move charge from anions to cations, so they compare only between sites with like neighbours, and to about 0.03 electron. A positive imbalance makes Vzz more positive, but uneven p orbitals, which aren't counted, often outweigh it.", "At Rh and Pd, a coarser mesh of k-points may change the gradient by up to a quarter, or by 0.04 × 10²¹ V/m² where it is small.", "The remaining notes are on the crystal's structure and ground state.", "The ground state leaves out spin–orbit coupling, which is strong on Rh, and can change or remove the moments, and with them the order and any gap."]}, "run_times": {"this_property": ["Our DFT code, r²SCAN single point with electric field gradients, 2 runs (10 atoms, spin-polarised): 58 s (1,536 k-points) and 2.3 min (3,300 k-points) on 16 vCPUs (AMD EPYC).", "Our DFT code, r²SCAN single point (10 atoms, 756 k-points, spin-polarised): 58 s on 16 vCPUs (Intel Xeon).", "Together these used 68 vCPU-minutes."]}}